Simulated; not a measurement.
{"formula": "Sr2Bi2O5", "space_group": "P2_1/m", "property": "point defect", "of": {"defect": "Sr on Bi's site", "site": ["Bi", "2e", 0.617, 0.25, 0.0364]}, "method": {"name": "DD-RSH-CAM supercell at one k-point, with the atoms held where r²SCAN left them after a search in PBEsol, and corrected for its size", "program": "VASP 6.6.1, with our DFT code for the band gap and the permittivities, and pydefect 0.10.1 for the correction"}, "notes": ["This Sr has no valence electron left to give once the defect's charge is −1, so at +1 the further holes are on the host's atoms. Only the nearest neighbours are listed, so longer bonds may be left out.", "In our tests on nine oxides of Zn, Cd or main-group metals, DD-RSH-CAM's gap was always wider than the measured one, by 0.7 eV on average. So this gap may be too wide, and levels may lie nearer one edge or both than is given."], "caution": "Some of these results are doubtful; see the notes after them.", "structure": {"cell": {"a": 7.433, "b": 6.186, "c": 7.666, "beta": 104.49}, "sites": [["Sr", "2e", 0.1058, 0.25, 0.1495], ["Sr", "2e", 0.1325, 0.25, 0.6579], ["Bi", "2e", 0.617, 0.25, 0.0364], ["Bi", "2e", 0.6333, 0.25, 0.5256], ["O", "2e", 0.5162, 0.25, 0.7518], ["O", "4f", 0.1719, 0.5106, 0.4091], ["O", "4f", 0.1865, 0.5106, 0.9276]], "relaxed_in": "r²SCAN", "starting_structure": "a calculated one from the Materials Project"}, "values": {"host_band_gap_eV": 4.07, "stable_charges": [2, 1, -1], "transition_levels": [{"charges": "+2/+1", "above_valence_band_eV": 1.3, "below_conduction_band_eV": 2.77}, {"charges": "+1/-1", "above_valence_band_eV": 1.93, "below_conduction_band_eV": 2.14}]}, "ground_state": {"method": "r²SCAN", "program": "our DFT code", "energy_above_hull_meV_per_atom": 0, "magnetic_order": "none"}, "notes_on_the_results": {"notes": ["Charges from +3 to −1 were calculated, in a supercell of 54 atoms whose images lie 9.7 Å apart. There, at one mean-value k-point, away from Γ, VASP relaxed 19 defect structures with PBEsol, and then, with r²SCAN, the best at each charge that the defect held. A relaxation stops, often at its first step in the second functional, once it is predicted to gain under 4 meV more in the first or 8 meV in the second, and that gain is counted. One that runs out of steps may have up to 50 meV left. The size correction (after Kumagai and Oba) uses a static permittivity of 8.6 to 10.5 by axis. Of two sites it is on the one that is lowest at a charge of −1, by 0.21 eV in PBEsol. Its other charges were started only there, and on another site its levels may differ.", "VASP then ran DD-RSH-CAM on five of the defect's structures and on the perfect cell, with the atoms held. Those are the states that were stable in r²SCAN or might become so, and the hybrid hasn't tested any other charge. The valence-band top is the perfect cell's highest level, moved by r²SCAN's step from its k-point to the true top, and the gap of 4.1 eV is DD-RSH-CAM's by our DFT code. These values leave out spin–orbit coupling, which narrows the ground state's gap by 0.06 eV. DD-RSH-CAM's share of exact exchange falls from 100% at short range to 24% at long range, which is the inverse of the crystal's electronic permittivity, and is half way between at 0.4 Å.", "As the Fermi level rises through the gap, the defect's charge goes from +2 to +1, then −1. (+2/+1) lies 1.30 eV above the valence-band top and 2.77 eV below the conduction-band bottom. (+1/−1) lies 1.93 eV above the valence-band top and 2.14 eV below the conduction-band bottom. It takes more than one electron at once (negative U), and there the charge 0 lies 0.11 eV higher.", "Counting from the valence-band top, the study from r²SCAN's energies, in HSE06's gap of 3.2 eV, has (+2/+1) at 0.42 eV; (+1/0) at 0.98 eV; (0/−1) at 1.00 eV. That puts (+2/+1) 2.79 eV, (+1/0) 2.23 eV and (0/−1) 2.22 eV below HSE06's conduction-band bottom.", "At a charge of −1, it has 3 O at 2.31 to 2.34 Å, where Bi had 3 O at 2.05 to 2.12 Å, and lies 0.3 Å off the site. At a charge of +1, it has 5 O at 2.30 to 2.69 Å, where Bi had 3 O at 2.05 to 2.12 Å, and lies 0.8 Å off the site, and 2 O atoms have moved 1.0 to 1.1 Å off their sites, and two O have formed a bond of 1.52 Å. At a charge of +2, with one unpaired electron and 98% of the atoms' spin on two O, it has 5 O at 2.29 to 2.58 Å, where Bi had 3 O at 2.05 to 2.12 Å, and lies 1.0 Å off the site, and 2 O atoms have moved 0.9 to 1.0 Å off their sites, and two O have formed a bond of 1.38 Å.", "At a charge of +2, DD-RSH-CAM leaves a force of 2.8 eV/Å, net of any in the perfect cell, on an atom, so that state might gain up to some tenths of an eV by relaxing.", "The remaining notes are on the crystal's structure and ground state.", "Without spin–orbit coupling, a wide gap in r²SCAN of an oxide of Bi is typically within about 10% of the measured edge of absorption."], "on_the_method": {"known_error": "This sort of defect wasn't checked systematically, but donors' levels deeper than 0.1 eV were 0.4 eV from measured ones on average, and anion vacancies' 0.2 eV."}}, "run_times": {"this_property": ["Our DFT code, r²SCAN DFPT permittivity and Born charges with their ground state (18 atoms, 48 k-points, further k-points of its own for the field's response): 42 s on 16 vCPUs (AMD EPYC).", "Our DFT code, RPA@r²SCAN dielectric matrix at one q-point with its ground state (18 atoms, 2 k-points, 1,424 empty bands, 150 eV screening cutoff): 42 s on 16 vCPUs (AMD EPYC).", "Our DFT code, DD-RSH-CAM single point (18 atoms, 24 k-points): 1.8 min on 16 vCPUs (AMD EPYC).", "Our DFT code, DD-RSH-CAM's screened stand-in single point with band energies (18 atoms, 24 k-points, bands at 3 k-points): 2.1 min on 16 vCPUs (AMD EPYC).", "Our DFT code, r²SCAN single point (18 atoms, 24 k-points): 19 s on 4 vCPUs (Intel Xeon Platinum 8259CL).", "Our DFT code, HSE06 single point with band energies (18 atoms, 24 k-points, bands at 3 k-points): 1.8 min on 16 vCPUs (AMD EPYC).", "Our DFT code, r²SCAN single point with band energies (18 atoms, 75 k-points, bands at 4 k-points): 19 s on 4 vCPUs (AMD EPYC).", "Our DFT code, r²SCAN DFPT Γ-point phonons, permittivity and Born charges with their ground state (18 atoms, 48 k-points, further k-points of its own for the field's response): 92 s on 16 vCPUs (AMD EPYC).", "pydefect, finite-size charge corrections, 24 runs: 2 to 3 s each on 4 vCPUs, summing to 53 s.", "Its runs, timed or not, include those on the perfect crystal, and the semilocal search for the defect's structures."]}}